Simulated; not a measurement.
{"reaction": "[Mg(C₄H₅O₆)(H₂O)₅]⁺ ⇌ [Mg(C₄H₄O₆)(H₂O)₅] + H⁺", "what": "Loss of a proton from Mg(II) with 1 × L-tartrate, at a net charge of +1", "ligand": {"name": "L-tartrate", "as_a_neutral_molecule": "C₄H₆O₆", "SMILES_without_its_movable_protons,_and_with_its_donors_numbered": "[O-:2]C(=[O:3])[C@H]([O-:1])[C@@H]([O-:6])C([O-:4])=[O:5]"}, "about": "An equilibrium in water at 25 °C and infinite dilution, of the sort that decides what wet etches, cleans and polishes dissolve and keep in solution. A complex here has one central atom, and is given in its lowest form found, with whatever number of bound waters that has. Ions and ligands are crossed to fill series, so many of these species would really precipitate, polymerise or react further, or form too slowly to be seen, and none of that is considered.", "series": ["Loss of a proton from M(II) with 1 × L-tartrate, at a net charge of +1", "Loss of a proton from Mg(II) with 1 × L, at a net charge of +1", "Loss of a proton from Mg(II) with n × L-tartrate, at a net charge of +3 − 2n", "Loss of a proton from Mg(II) with 1 × L-tartrate, at a net charge of q"], "method": {"solvent": "There are two models of the water, both inside a continuum. The fuller one gives each solute 12 explicit outer waters, beyond any that are bound to its centre. The other has no outer waters. The continuum has no hydrogen bonds, and hydrates small or highly charged ions too weakly, so without outer waters a reaction that neutralises charge is often too favourable by many powers of ten.", "structures": "The learned potential OrbMol-v2, with a cheap continuum and corrections from DFT, searched the number of bound waters, the donors, the protons' places, the shape and the conformation. The lowest forms were then relaxed in B3LYP-D4 by PySCF, in C-PCM water with SMD's radii, with def2-SVP on H to F, def2-TZVP on heavier atoms (less the main groups' f functions), and diffuse functions on N, chalcogens and halogens. They were ranked by their free energy in ωB97M-V, the main method, less 8 kJ/mol for each bound water, which is our estimate of its gain from outer waters. The lowest was given outer waters, as were any close second and any likely form with one or two more bound waters, which may last only among outer ones. The lowest of those was then taken, by that method and the potential's vibrations, or by DFT's own where those were in doubt. It's used in every method. The model with no outer waters uses the form from which that cluster was begun, which needn't be its own lowest. Except under its clusters, a species is described below as it is with no outer waters.", "outer_waters": "The learned potential searched about 250 arrangements of the outer waters on that form, and B3LYP-D4 relaxed the whole of the likeliest cluster in which the solute keeps its protons and ligands. Its vibrations are from one-sided differences of DFT's forces, less the potential's estimate of their anharmonic error. A solute X has the chemical potential of X(H₂O)₁₂, less that of (H₂O)₁₂ at a twelfth of the liquid's concentration. One minimum so stands for the liquid's many arrangements. Bound waters may come off as it relaxes, which leaves more than 12 outer ones, and those further ones are subtracted at water's own chemical potential. The solute's conformation isn't searched again among the waters, so it may keep an inner hydrogen bond that they would really open. A free ligand, or an ion with only water's ligands, usually has the mean of two or three independent searches. Any CCSD(T) value with outer waters is ωB97M-V's, plus what CCSD(T) changes in the reaction without them, in which each proton is for this counted as H₃O⁺ less H₂O. There is none if a species has another form among the waters.", "free_energies": "All methods share the terms for nuclear motion: a rigid rotor with B3LYP-D4's unscaled harmonic vibrations, from differences of its forces, with Grimme's free-rotor entropy for modes under about 100 cm⁻¹. Small imaginary wavenumbers, which waters' nearly free turns often give, count as real. The terms include the spin's multiplicity and the symmetry number, which for a complex and its clusters is that of its donors on the nearest ideal polyhedron, halved if it's chiral and its ligand isn't. A linear complex has the whole molecule's, if that is larger. Other forms, conformers and orbital degeneracy aren't counted. Solutes are at 1 mol/L, and water is the pure liquid.", "energies": "Final energies are single points by PySCF, in the def2-TZVPD basis with density fitting, in SMD's continuum of water at 25 °C, with SMD18's radii for Br and I and at least 2 Å for each metal. Elements past Kr have def2's scalar-relativistic core potentials, and there is no other relativity, no spin–orbit coupling and no counterpoise correction. The second continuum is C-PCM, with 1.2 times the van der Waals radii (1.32 Å for H, and at least 2.4 Å for metals) and no surface tensions. The values in a vacuum are on the same structures. There most ions with two or more negative charges don't bind their last electrons, which only the basis holds in.", "water": "With outer waters, a water molecule's chemical potential is the step from (H₂O)₁₂ to (H₂O)₁₃, by the means of about 16 searches of each. Without them, it's that of one molecule in the continuum, at 55.34 mol/L.", "protons": "With outer waters, the proton's chemical potential is calculated, as the step from (H₂O)₁₂ to H⁺(H₂O)₁₂. Without them it isn't calculated: its hydration free energy is −1112.5 kJ/mol, which Tissandier and colleagues derived from measurements (as given by Kelly, Cramer and Truhlar, J. Phys. Chem. B 111, 408).", "properties": "Charges, spins and Wiberg's bond orders are of ωB97M-V's orbitals in SMD, in intrinsic atomic orbitals that are built on the free atoms' Hartree–Fock orbitals. The frontier levels are that calculation's too, where the lowest empty one is often a diffuse state, and the dipole is about the centre of mass.", "tests": "Of 464 species that were searched again with twice the starts, 13 came out over 14 kJ/mol lower with outer waters, which is 2.5 powers of ten in a constant, and 13 as much higher. The largest fall was 25 kJ/mol. Of 925 searches of outer waters on ions that had several, 1 ended over 25 kJ/mol above their middle one, or the lower of two. Such a stray is left out, but wouldn't be noticed in a complex with a ligand, which nearly always has only one. In 189 reactions with no outer waters, ωB97M-V/def2-QZVPPD was 2.9 kJ/mol from the main method on average (4.2% of their free energies' mean size). In 189 reactions with no outer waters, ωB97M-V by Psi4 was 0.9 kJ/mol from the main method on average (1.3% of their free energies' mean size).", "runs": "The runs below include those on rival forms, whose warnings needn't apply to the forms that are used."}, "results": [{"model": "with 12 outer waters", "equation": "[Mg(C₄H₅O₆)(H₂O)₅]⁺ ⇌ [Mg(C₄H₄O₆)(H₂O)₅] + H⁺", "known_error": "Against 183 pKa values of complexes and oxoacids that were measured, or follow from measured constants, ωB97M-V's values with 12 outer waters were 1.6 powers of ten off on average (26% of their mean size), with a mean error of −0.3. The other methods' average misses were: PBE0-D3(BJ) 2.2, r²SCAN-D4 2.6, CCSD(T) 2.1 (on 81). Between like-charged cases that differ only in the ion or the ligand, the 1548 changes were off by 55% of their measured mean size, and 90% of the 1221 of a power of ten or more had the right sign. Within one oxidation state, the 563 changes were off by 80% of their measured mean size, and 85% of the 362 of a power of ten or more had the right sign. The check of ωB97M-V, whose marks were 2 powers of ten, 50% and 85%, was missed. For the 50 with this case's charges, the mean error was −0.1, with a standard deviation of 2.5. For the 5 with this ion, the mean error was −1.9, with a standard deviation of 2.0. For the 9 with this ligand, the mean error was −1.7, with a standard deviation of 3.1.", "scatter": "Independent searches of one solute's outer waters scatter by about 6 kJ/mol, which here is a standard deviation of about 1.4 in the value.", "pKa": {"ωB97M-V": -0.9, "PBE0-D3(BJ)": -1.7, "r²SCAN-D4": -2.4}, "agreement": "The 3 methods agree in sign, and span 1.5. They share the structures and the model of the water, whose errors aren't in that spread."}, {"model": "with no outer waters", "equation": "[Mg(C₄H₅O₆)(H₂O)₅]⁺ ⇌ [Mg(C₄H₄O₆)(H₂O)₅] + H⁺", "known_error": "Against 184 pKa values of complexes and oxoacids that were measured, or follow from measured constants, ωB97M-V's values with no outer waters were 3.7 powers of ten off on average (61% of their mean size), with a mean error of −1.6. The other methods' average misses were: PBE0-D3(BJ) 3.7, r²SCAN-D4 3.6, LC-ωPBE-D3(BJ) 3.8, CCSD(T) 4.3 (on 98). Between like-charged cases that differ only in the ion or the ligand, the 1583 changes were off by 91% of their measured mean size, and 87% of the 1256 of a power of ten or more had the right sign. Within one oxidation state, the 564 changes were off by 118% of their measured mean size, and 85% of the 363 of a power of ten or more had the right sign. The check of ωB97M-V, whose marks were 2 powers of ten, 50% and 85%, was missed. For the 50 with this case's charges, the mean error was −2.6, with a standard deviation of 3.1. For the 5 with this ion, the mean error was −0.4, with a standard deviation of 2.3. For the 9 with this ligand, the mean error was −3.4, with a standard deviation of 1.5.", "pKa": {"ωB97M-V": -0.1, "PBE0-D3(BJ)": 2.2, "r²SCAN-D4": 0.6, "LC-ωPBE-D3(BJ)": 2.7}, "agreement": "The 4 methods differ in sign, and span 2.8. They share the structures and the model of the water, whose errors aren't in that spread.", "in_another_continuum": {"ωB97M-V in C-PCM": -0.3}}], "free_energy's_parts_kJ_per_mol": {"ωB97M-V energy in a vacuum": 1040.2, "ωB97M-V SMD solvation": 114.6, "the protons' cited hydration": -1112.5, "B3LYP-D4 nuclear motion, with spin and symmetry": -42.7, "total with no outer waters": -0.4, "ωB97M-V change to the model with outer waters": -4.7, "total with 12 outer waters": -5.1}, "species": [{"species": "[Mg(C₄H₅O₆)(H₂O)₅]⁺", "spin": "singlet", "coordination_number": 6, "shape": "octahedral", "opposite_each_other": ["H₂O and H₂O", "H₂O and H₂O", "H₂O and carboxyl O of C₄H₅O₆"], "bonds_to_the_centre": [{"donor": "carboxyl O of C₄H₅O₆", "B3LYP-D4_lengths_Å": [2.049], "ωB97M-V_bond_orders": [0.11]}, {"donor": "H₂O", "B3LYP-D4_lengths_Å": [2.09, 2.091, 2.093, 2.097, 2.104], "ωB97M-V_bond_orders": [0.09, 0.09, 0.09, 0.09, 0.09]}], "ωB97M-V_charges_e": {"Mg": 1.65, "C₄H₅O₆": -0.79, "H₂O, on average": 0.03}, "the_ligands'_movable_protons_are_on": {"carboxyl O": 1, "alcohol O": 2}, "most_positive_proton": {"on": "O", "ωB97M-V_charge_e": 0.435, "B3LYP-D4_bond_length_Å": 0.977}, "ωB97M-V_levels_eV": {"highest filled": -10.356, "lowest empty": 0.447}, "ωB97M-V_dipole_D": 21.65, "ωB97M-V_SMD_solvation_energy_kJ_per_mol": -377.5, "B3LYP-D4_zero_point_energy_kJ_per_mol": 594.8, "symmetry_number": 4, "searched": {"relaxations by the learned potential": 264, "constitutions ranked by DFT": 32, "forms that DFT began to relax": 9}, "other_forms": [{"form": "[Mg(C₄H₅O₆)(H₂O)₄]⁺", "spin": "singlet", "shape": "octahedral", "donors": {"alcohol OH of C₄H₅O₆": 1, "carboxyl O of C₄H₅O₆": 1, "H₂O": 4}, "the_ligands'_movable_protons_are_on": {"carboxyl O": 1, "alcohol O, bound to the centre": 1, "alcohol O": 1}, "free_energy_above_it_with_no_outer_waters_kJ_per_mol": {"ωB97M-V": -0.6, "PBE0-D3(BJ)": -2.9, "r²SCAN-D4": 0.5, "LC-ωPBE-D3(BJ)": -5.3}}, {"form": "[Mg(C₄H₅O₆)(H₂O)₃]⁺", "spin": "singlet", "shape": "octahedral", "donors": {"carboxyl O of C₄H₅O₆": 2, "alcohol OH of C₄H₅O₆": 1, "H₂O": 3}, "the_ligands'_movable_protons_are_on": {"alcohol O, bound to the centre": 1, "alcohol O": 1, "carboxyl O": 1}, "free_energy_above_it_with_no_outer_waters_kJ_per_mol": {"ωB97M-V": 0.1, "PBE0-D3(BJ)": 1.2, "r²SCAN-D4": 5.7, "LC-ωPBE-D3(BJ)": -6.2}}], "B3LYP-D4_harmonic_wavenumbers_cm⁻¹": "28 40 49 62 67 74 86 90 100 118 126 133 145 149 162 165 178 184 212 223 229 246 251 260 265 284 288 317 320 339 347 355 389 402 408 428 490 494 497 504 532 546 561 568 604 645 662 751 760 828 849 891 918 995 1084 1134 1173 1210 1258 1276 1338 1354 1374 1405 1462 1572 1575 1579 1588 1625 1635 1754 3065 3118 3315 3438 3633 3686 3742 3762 3764 3768 3810 3820 3836 3839 3843", "B3LYP-D4_atoms_Å": "Mg 0.000 0.000 0.000; O -5.834 1.164 -2.814; C -5.556 0.870 -1.550; O -6.372 0.917 -0.649; C -4.105 0.456 -1.311; O -3.269 0.639 -2.436; C -4.061 -0.988 -0.771; O -4.666 -1.879 -1.685; C -2.596 -1.379 -0.518; O -1.932 -0.631 0.256; O -2.159 -2.382 -1.129; H -3.726 1.122 -0.523; H -4.594 -1.008 0.194; O 0.511 -0.761 1.887; O -0.585 0.915 -1.787; O 0.462 -1.791 -1.004; O -0.397 1.817 0.960; O 1.991 0.571 -0.275; H -6.774 1.418 -2.895; H -3.496 -0.003 -3.131; H -3.970 -2.516 -1.938; H 0.008 -1.518 2.228; H 1.440 -0.948 2.094; H -0.031 0.827 -2.577; H -1.518 0.817 -2.091; H 1.049 -2.421 -0.559; H -0.414 -2.247 -1.100; H 0.003 2.016 1.821; H -0.378 2.648 0.460; H 2.506 0.182 -0.999; H 2.221 1.514 -0.267", "forms_compared_with_outer_waters": {"about": "Each is from its own search, and as DFT left it. Their free energies are by ωB97M-V and the learned potential's vibrations, and are unsure by about 10 kJ/mol. ", "forms": [{"form": "[Mg(C₄H₅O₆)(H₂O)₅]⁺", "spin": "singlet", "shape": "octahedral", "donors": {"carboxyl O of C₄H₅O₆": 1, "H₂O": 5}, "the_ligands'_movable_protons_are_on": {"carboxyl O": 1, "alcohol O": 2}, "free_energy_kJ_per_mol": 0}, {"form": "[Mg(C₄H₅O₆)(H₂O)₄]⁺", "spin": "singlet", "shape": "octahedral", "donors": {"alcohol OH of C₄H₅O₆": 1, "carboxyl O of C₄H₅O₆": 1, "H₂O": 4}, "the_ligands'_movable_protons_are_on": {"carboxyl O": 1, "alcohol O, bound to the centre": 1, "alcohol O": 1}, "free_energy_kJ_per_mol": 7}]}, "its_clusters_with_outer_waters": [{"hydrogen_bonds_given_to_the_outer_waters": 9, "hydrogen_bonds_taken_from_them": 7, "ωB97M-V_charge_on_them_e": 0.31, "B3LYP-D4_bonds_to_the_centre_Å": {"carboxyl O of C₄H₅O₆": [2.075], "H₂O": [2.092, 2.095, 2.107, 2.123, 2.143]}, "ωB97M-V_chemical_potential_less_that_with_no_outer_waters_kJ_per_mol": -5.4}], "the_first_cluster's_B3LYP-D4_atoms_Å": "Mg 0.000 0.000 0.000; O -5.876 1.417 -2.455; C -5.652 1.181 -1.190; O -6.459 1.339 -0.281; C -4.234 0.701 -0.897; O -3.449 0.527 -2.066; C -4.265 -0.608 -0.091; O -5.071 -1.581 -0.718; C -2.831 -1.122 0.097; O -1.982 -0.297 0.537; O -2.596 -2.313 -0.222; H -3.785 1.478 -0.255; H -4.663 -0.370 0.911; O 0.516 -0.877 1.831; O -0.728 0.925 -1.790; O -0.013 -1.858 -1.027; O 0.126 1.865 0.941; O 1.997 0.185 -0.644; H -6.822 1.781 -2.672; H -3.874 0.980 -2.813; H -4.500 -2.362 -0.850; H 0.075 -1.757 1.920; H 1.475 -1.065 1.911; H -0.389 0.439 -2.576; H -1.711 0.866 -1.874; H 0.660 -2.499 -0.665; H -0.893 -2.254 -0.838; H 0.969 1.965 1.454; H 0.136 2.602 0.291; H 2.311 -0.277 -1.461; H 2.375 1.098 -0.692; O 3.314 -3.781 -2.232; H 2.948 -4.344 -2.930; H 3.182 -2.856 -2.552; O 2.886 2.767 -0.671; H 2.053 3.171 -1.009; H 3.595 3.053 -1.265; O 0.313 3.423 -1.340; H -0.130 2.626 -1.717; H -0.176 4.196 -1.660; O -8.194 2.286 -3.090; H -8.141 3.174 -3.476; H -8.661 2.397 -2.221; O -0.656 -3.390 1.738; H -1.367 -3.151 1.110; H 0.069 -3.712 1.171; O 1.805 -3.521 0.053; H 2.364 -2.892 0.558; H 2.344 -3.741 -0.746; O -9.064 2.263 -0.532; H -9.149 3.118 -0.081; H -8.147 1.961 -0.339; O 0.251 -0.962 -3.570; H -0.256 -1.384 -4.280; H 0.079 -1.488 -2.750; O 3.158 -1.381 1.306; H 2.979 -0.733 0.586; H 4.052 -1.200 1.633; O -2.400 1.891 2.240; H -1.485 2.132 1.995; H -2.521 1.089 1.690; O 2.860 -1.131 -2.895; H 1.999 -1.066 -3.376; H 3.509 -0.658 -3.438; O 2.605 2.169 2.042; H 2.964 1.279 2.184; H 2.913 2.423 1.144"}, {"species": "[Mg(C₄H₄O₆)(H₂O)₅]", "spin": "singlet", "coordination_number": 6, "shape": "octahedral", "opposite_each_other": ["H₂O and H₂O", "H₂O and H₂O", "H₂O and carboxyl O of C₄H₄O₆"], "bonds_to_the_centre": [{"donor": "carboxyl O of C₄H₄O₆", "B3LYP-D4_lengths_Å": [2.055], "ωB97M-V_bond_orders": [0.11]}, {"donor": "H₂O", "B3LYP-D4_lengths_Å": [2.085, 2.095, 2.097, 2.101, 2.104], "ωB97M-V_bond_orders": [0.09, 0.09, 0.09, 0.09, 0.09]}], "ωB97M-V_charges_e": {"Mg": 1.65, "C₄H₄O₆": -1.68, "H₂O, on average": 0.01}, "the_ligands'_movable_protons_are_on": {"alcohol O": 2}, "most_positive_proton": {"on": "O", "ωB97M-V_charge_e": 0.434, "B3LYP-D4_bond_length_Å": 0.97}, "ωB97M-V_levels_eV": {"highest filled": -9.786, "lowest empty": 0.511}, "ωB97M-V_dipole_D": 24.01, "ωB97M-V_SMD_solvation_energy_kJ_per_mol": -262.8, "B3LYP-D4_zero_point_energy_kJ_per_mol": 564.2, "symmetry_number": 4, "searched": {"relaxations by the learned potential": 792, "constitutions ranked by DFT": 87, "forms that DFT began to relax": 15}, "other_forms": [{"form": "[Mg(C₄H₄O₆)(H₂O)₃]", "spin": "singlet", "shape": "octahedral", "donors": {"carboxyl O of C₄H₄O₆": 2, "alcohol OH of C₄H₄O₆": 1, "H₂O": 3}, "the_ligands'_movable_protons_are_on": {"alcohol O, bound to the centre": 1, "alcohol O": 1}, "free_energy_above_it_with_no_outer_waters_kJ_per_mol": {"ωB97M-V": -9.5, "PBE0-D3(BJ)": -6.4, "r²SCAN-D4": 1.0, "LC-ωPBE-D3(BJ)": -16.9}}, {"form": "[Mg(C₄H₄O₆)(H₂O)₄]", "spin": "singlet", "shape": "octahedral", "donors": {"carboxyl O of C₄H₄O₆": 1, "alcohol OH of C₄H₄O₆": 1, "H₂O": 4}, "the_ligands'_movable_protons_are_on": {"alcohol O, bound to the centre": 1, "alcohol O": 1}, "free_energy_above_it_with_no_outer_waters_kJ_per_mol": {"ωB97M-V": 1.8, "PBE0-D3(BJ)": 2.0, "r²SCAN-D4": 7.7, "LC-ωPBE-D3(BJ)": -4.5}}], "B3LYP-D4_harmonic_wavenumbers_cm⁻¹": "45 62 66 72 83 94 114 125 130 139 142 153 167 169 180 194 212 214 243 250 259 262 272 296 312 315 323 332 355 369 376 396 401 416 427 434 487 491 539 545 554 574 580 623 672 771 790 810 824 856 903 963 1046 1088 1121 1184 1240 1308 1334 1352 1354 1444 1472 1577 1578 1581 1588 1609 1618 1622 3016 3036 3267 3273 3332 3602 3657 3763 3765 3812 3812 3814 3838 3840", "B3LYP-D4_atoms_Å": "Mg 0.000 0.000 0.000; O 1.186 3.346 1.524; C 0.160 3.743 0.905; O 0.054 3.868 -0.342; C -1.075 4.079 1.763; O -0.823 3.758 3.119; C -2.367 3.379 1.268; O -3.121 4.249 0.444; C -2.115 2.049 0.545; O -1.226 1.288 1.029; O -2.810 1.799 -0.470; H -1.258 5.164 1.665; H -2.942 3.130 2.179; O 1.559 0.677 1.208; O -1.692 -0.562 -1.112; O 1.221 -1.311 -1.090; O 0.518 1.451 -1.434; O -0.373 -1.557 1.350; H 1.525 1.659 1.342; H 0.108 3.457 3.137; H -3.471 3.696 -0.279; H 2.464 0.480 0.922; H -1.594 -0.759 -2.056; H -2.267 0.247 -1.048; H 1.943 -0.956 -1.632; H 1.572 -2.114 -0.674; H 0.409 2.388 -1.119; H 0.059 1.406 -2.286; H -0.810 -2.366 1.040; H 0.325 -1.852 1.956", "forms_compared_with_outer_waters": {"about": "Each is from its own search, and as DFT left it. Their free energies are by ωB97M-V and the learned potential's vibrations, and are unsure by about 10 kJ/mol. ", "forms": [{"form": "[Mg(C₄H₄O₆)(H₂O)₅]", "spin": "singlet", "shape": "octahedral", "donors": {"carboxyl O of C₄H₄O₆": 1, "H₂O": 5}, "the_ligands'_movable_protons_are_on": {"alcohol O": 2}, "free_energy_kJ_per_mol": 0}, {"form": "[Mg(C₄H₄O₆)(H₂O)₃]", "spin": "singlet", "shape": "octahedral", "donors": {"carboxyl O of C₄H₄O₆": 2, "alcohol OH of C₄H₄O₆": 1, "H₂O": 3}, "the_ligands'_movable_protons_are_on": {"alcohol O, bound to the centre": 1, "alcohol O": 1}, "free_energy_kJ_per_mol": 14}]}, "its_clusters_with_outer_waters": [{"hydrogen_bonds_given_to_the_outer_waters": 6, "hydrogen_bonds_taken_from_them": 9, "ωB97M-V_charge_on_them_e": -0.07, "B3LYP-D4_bonds_to_the_centre_Å": {"carboxyl O of C₄H₄O₆": [2.079], "H₂O": [2.062, 2.092, 2.103, 2.106, 2.118]}, "ωB97M-V_chemical_potential_less_that_with_no_outer_waters_kJ_per_mol": -17.2}], "the_first_cluster's_B3LYP-D4_atoms_Å": "Mg 0.000 0.000 0.000; O 1.363 3.614 1.184; C 0.251 3.908 0.674; O -0.005 3.916 -0.563; C -0.874 4.295 1.650; O -0.401 4.199 2.983; C -2.188 3.484 1.477; O -3.192 4.277 0.871; C -2.029 2.157 0.721; O -1.080 1.400 1.094; O -2.848 1.894 -0.187; H -1.136 5.343 1.422; H -2.502 3.209 2.500; O 1.732 0.796 0.861; O -1.850 -0.565 -0.862; O 1.036 -1.376 -1.212; O 0.266 1.387 -1.558; O -0.088 -1.458 1.455; H 1.635 1.747 1.074; H 0.560 4.036 2.902; H -3.658 3.692 0.244; H 2.581 0.745 0.361; H -1.822 -0.725 -1.843; H -2.392 0.253 -0.739; H 1.663 -0.977 -1.856; H 1.521 -2.088 -0.768; H 0.280 2.320 -1.242; H -0.295 1.406 -2.367; H -0.963 -1.900 1.533; H 0.236 -1.265 2.372; O -2.664 -2.381 1.064; H -2.746 -3.291 0.741; H -2.524 -1.831 0.259; O 4.049 1.029 -0.621; H 3.987 2.025 -0.588; H 4.933 0.798 -0.298; O -0.727 1.390 3.812; H -0.547 2.342 3.916; H -0.852 1.315 2.837; O -2.785 6.326 -1.034; H -2.586 5.676 -1.734; H -2.878 5.747 -0.249; O 2.485 0.434 -2.814; H 3.232 0.592 -2.194; H 1.733 0.883 -2.358; O 0.828 -0.823 3.945; H 1.774 -0.621 3.887; H 0.378 0.056 4.012; O -2.071 3.828 -2.377; H -1.348 3.910 -1.712; H -2.719 3.275 -1.907; O 3.574 3.667 -0.498; H 2.817 3.650 0.135; H 3.145 3.945 -1.339; O 1.906 4.471 -2.585; H 1.801 3.791 -3.285; H 1.198 4.286 -1.932; O -1.004 1.828 -3.979; H -1.407 2.615 -3.539; H -0.124 2.111 -4.313; O -1.741 -0.802 -3.556; H -1.468 0.117 -3.784; H -1.003 -1.362 -3.841; O 1.659 2.457 -4.546; H 2.137 1.711 -4.117; H 2.070 2.577 -5.416"}], "run_times": ["a search by a learned potential (OrbMol-v2, with a cheap continuum), with single points and forces by B3LYP-D4 in C-PCM water in PySCF, 3 runs (30 to 31 atoms): 705 to 822 s each on 16 vCPUs (AMD EPYC, Intel Xeon).", "relaxation of the likeliest forms by B3LYP-D4 in C-PCM water, in PySCF, 3 runs (30 to 31 atoms): 170 to 1,112 s each on 16 vCPUs (AMD EPYC).", "a search by a learned potential (OrbMol-v2, with a cheap continuum), with single points by B3LYP-D4 in C-PCM water in PySCF (3 atoms): 18 s on 8 vCPUs (AMD EPYC).", "relaxation of the likeliest forms by B3LYP-D4 in C-PCM water, in PySCF (3 atoms): 17 s on 4 vCPUs (AMD EPYC).", "vibrations by B3LYP-D4 in C-PCM water, in PySCF (3 atoms): 5 s on 4 vCPUs (AMD EPYC).", "def2-TZVPD single points in PySCF, in four functionals in SMD water, and in ωB97M-V also in C-PCM and a vacuum, 3 runs (3 to 24 atoms): 11 to 1,009 s each on 4 vCPUs (AMD EPYC).", "def2-TZVPD single points in PySCF, in four functionals in SMD water, and in ωB97M-V also in C-PCM and a vacuum, 11 runs (25 to 31 atoms): 649 to 1,292 s each on 8 vCPUs (AMD EPYC, Intel Xeon).", "vibrations by B3LYP-D4 in C-PCM water, in PySCF, 6 runs (24 to 31 atoms): 682 to 1,747 s each on 16 vCPUs (AMD EPYC, Intel Xeon).", "a search of outer waters by a learned potential (OrbMol-v2, with a cheap continuum), 4 runs (60 to 67 atoms): 733 to 1,721 s each on 32 vCPUs (AMD EPYC, Intel Xeon).", "relaxation with outer waters by B3LYP-D4 in C-PCM water, in PySCF, 3 runs (64 to 67 atoms): 729 to 1,256 s each on 32 vCPUs (AMD EPYC).", "def2-TZVPD single points in PySCF, in three functionals in SMD water, 4 runs (60 to 67 atoms): 929 to 2,282 s each on 32 vCPUs (AMD EPYC, Intel Xeon).", "vibrations with outer waters by B3LYP-D4 in C-PCM water, in PySCF, 8 runs (66 to 67 atoms): 2,907 to 4,288 s each on 32 vCPUs (AMD EPYC, Intel Xeon).", "a search by a learned potential (OrbMol-v2, with a cheap continuum), with single points by B3LYP-D4 in C-PCM water in PySCF (30 atoms): 479 s on 16 vCPUs (AMD EPYC).", "relaxation of the likeliest forms by B3LYP-D4 in C-PCM water, in PySCF (27 atoms): 797 s on 8 vCPUs (Intel Xeon).", "relaxation with outer waters by B3LYP-D4 in C-PCM water, in PySCF (60 atoms): 796 s on 16 vCPUs (AMD EPYC)."]}